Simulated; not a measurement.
{"step": "TiI4* + AlCl3* → AlCl3I* + TiI3*", "face": "γ-TiAl(110)", "about": "Part of a network of reactions for the thermal atomic layer deposition of TiAl on itself. The slab was cut from the crystal at rev-vdW-DF2's lattice (a = 2.808, c = 4.064 Å), and is 8.4 Å thick, with its lowest 57% of atoms held and Al outermost. Its indices are those of the usual four-atom cell, whose a is √2 times that one. In rev-vdW-DF2 it had the lowest surface energy, by only 1 to 3%, of 8 endings of 5 low-index faces that aren't polar, each in its smallest cell, at chemical potentials midway between those of the film's equilibria with its two neighbouring solids. In rev-vdW-DF2's tests of this slab with Cl, CO and an adatom, a finer k-mesh than the energies' moved an energy of adsorption by up to 0.02 eV (1.3%), a wider cell (where the site was the same) by 0.02 eV (1.4%), and more held layers by 0.09 eV (6.0%), where the percentages are of those energies' mean size. The film is taken to be this form of the crystal, though it may grow in another, or be amorphous. The clean slab has no moment in rev-vdW-DF2, but r²SCAN+rVV10 has a magnetic state that is 5 meV an atom lower, which isn't used.", "method": "Plane-wave PAW DFT in our DFT code. rev-vdW-DF2 made the structures and vibrations, from starts that learned potentials proposed, and r²SCAN+rVV10, optB88-vdW and RPBE are single points on those structures. optB88-vdW is close kin to rev-vdW-DF2, so their agreement shows little, and RPBE has no dispersion, so it binds large fragments too weakly. A star marks what is adsorbed. Each fragment is alone in its cell on a clean face, where a film that grows is crowded and rough. Energies are electronic, with no zero-point energy unless they say so. The slab is Al48Ti36, with its lowest 48 atoms held, in a cell of 1.37 nm² by 27.5 Å, with a dipole correction. Its k-mesh is 2×2 shifted for structures and 3×3 for energies, which are extrapolated from a Gaussian smearing of 0.2 eV. Each energy had a search for lower electronic states. rev-vdW-DF2's also tested for a magnet, and the other methods have spin only where it found one. Wavenumbers are with the slab held still, so by the reduced mass the stretch of a bond to one of its atoms is too low, by up to about half where that atom is much the lighter. Reactants and products are each at their lowest found, and apart, from runs that aren't among those timed here. For a metal complex that any cycle doses, a whole silane, H2, O2, O3 and N2O, that is only among the forms in which it lands from the gas. Atoms count as bonded within 1.22 times the sum of their covalent radii plus 0.1 Å, and hollows of different stacking aren't told apart.", "search": "The learned potential PET-MAD began 36 scans and 80 guesses with the bonds half made, and refined the lowest. Another learned potential climbed from 32 copies of the lowest tops. DFT tried 2 of the lowest paths, and a lower one may exist. Moves between sites and conformers are taken to be faster than the step. One calculator jumped between all these structures, which is the likely cause of any warning on its trajectory's energy.", "known_errors": ["Against 15 barriers of small molecules on Ru, Rh, Ir and NiAl, derived from measurements (three are those of functionals that match molecular beams, one of them RPBE), the mean absolute error was 0.41 eV (46% of the mean size) in rev-vdW-DF2, 0.50 (55%) in r²SCAN+rVV10, 0.35 (39%) in optB88-vdW and 0.16 (18%) in RPBE. On average rev-vdW-DF2 put the 7 from the gas 0.56 eV (77%) too low, the 5 splittings on the surface 0.29 eV (31%) too low and the 3 recombinations 0.28 eV (22%) too high. In rev-vdW-DF2, 29 differences between them of over 0.2 eV (0.87 on average) were 58% off, and 86% had the right sign. So rev-vdW-DF2 missed our pass mark (0.2 eV and 25%, with differences under 50% off and 85% right in sign). RPBE met it. Trends between faces are barely tested. No measured case had a halogen, a precursor or a large ligand, or was on Mo or a silicide.", "In all 26 whole reactions that were checked against tabulated enthalpies (of metal halides, carbonyls and RuO₄), all four methods put the way from the gaseous precursor to the film too far uphill, by a mean 1.6 to 1.9 eV a molecule (47% to 57% of the mean size). Their spread doesn't show this error, and how it's shared among the steps is unknown.", "A random 162 steps were searched again on PET-MAD alone, about three times as hard and from another seed. In rev-vdW-DF2 its top was over 0.1 eV lower (about 14% of a typical barrier) in 24, and that much higher in 11. Only 10 of the lower ones were converged saddles that lead to the products, and those were at most 0.5 eV lower.", "As a test of the program alone, VASP made r²SCAN+rVV10 single points on the same structures for 1099 steps of smaller fragments without spin. Its barriers differed from our DFT code's by a mean 0.004 eV (0.6% of their mean size), and by at most 0.03."], "outcome": "The top is a saddle that was converged on DFT's forces, with a negative curvature along its mode. DFT relaxations from its two sides gave the structures before and after it. Those could stop at 0.05 eV/Å, so either may be a shelf and no true minimum. It's the highest point of a path of several stages, not all of which DFT followed. The reactants are still whole on both sides of this saddle, so it only changes how they're bound. A further search went on from there towards the products, and its top lies 0.74 eV lower in rev-vdW-DF2.", "top_above_the_reactants_eV": {"rev-vdW-DF2": 0.09, "r²SCAN+rVV10": 0.08, "optB88-vdW": 0.12, "RPBE": 0.37, "range": "0.29 eV, 176% of their mean size (0.04 eV without RPBE)"}, "reaction_energy_eV": {"rev-vdW-DF2": -0.82, "r²SCAN+rVV10": -0.91, "optB88-vdW": -0.79, "RPBE": -0.58, "range": "0.33 eV, 43% of their mean size (0.12 eV without RPBE)", "signs": "agree"}, "rates": {"about": "By transition-state theory, at kT/h over the highest in free energy of the top and the two sides, with no tunnelling, diffusion or count of equivalent paths. Where two fragments meet, a constant is per site, and is to be multiplied by both coverages. The adsorbate's atoms vibrate harmonically on a rigid slab, with imaginary modes and those under 50 cm⁻¹ raised to that, which understates the entropy of what is loosely bound.", "°C": [200, 300, 400], "forward": {"rev-vdW-DF2_zero_point_change_to_the_top_eV": -0.01, "rev-vdW-DF2_prefactor_over_the_top_at_300_°C_per_s": "6.6e+11", "log10_rate_constant_per_s": {"rev-vdW-DF2": [10.9, 11.1, 11.2], "r²SCAN+rVV10": [11.0, 11.2, 11.3], "optB88-vdW": [10.7, 10.9, 11.0], "RPBE": [7.9, 8.6, 9.1], "range": [3.1, 2.6, 2.2], "range_without_RPBE": [0.3, 0.3, 0.3]}}, "backward": {"rev-vdW-DF2_zero_point_change_to_the_top_eV": -0.02, "rev-vdW-DF2_prefactor_over_the_top_at_300_°C_per_s": "1.0e+12", "log10_rate_constant_per_s": {"rev-vdW-DF2": [2.4, 4.1, 5.3], "r²SCAN+rVV10": [1.6, 3.4, 4.7], "optB88-vdW": [2.5, 4.2, 5.4], "RPBE": [2.0, 3.7, 5.0], "range": [0.9, 0.8, 0.7], "range_without_RPBE": [0.9, 0.8, 0.7]}}}, "in_rev-vdW-DF2": {"apart": {"TiI4*": "I to 1 Al (×3)", "AlCl3*": "Al to 4 Al and 1 Ti; Cl to 1 Al (×2)", "AlCl3I*": "Cl to 1 Al (×2); I to 1 Al", "TiI3*": "Ti to 4 Al and 1 Ti; I to 1 Al (×3)"}, "along_the_path": {"before": {"eV_against_the_top_on_the_structures_mesh": -0.12, "parting_Ti1–I4_Å": 2.62, "forming_I4–Al6_Å": 4.6, "bonded": "I to 1 Al (×3); Al to 4 Al and 1 Ti; Cl to 1 Al (×3)"}, "top": {"eV_against_the_top_on_the_structures_mesh": 0.0, "parting_Ti1–I4_Å": 2.67, "forming_I4–Al6_Å": 4.64, "bonded": "I to 1 Al (×3); Al to 4 Al and 1 Ti; Cl to 1 Al (×3)"}, "after": {"eV_against_the_top_on_the_structures_mesh": -1.33, "parting_Ti1–I4_Å": 2.82, "forming_I4–Al6_Å": 4.71, "bonded": "Ti to 4 Al and 1 Ti; I to 1 Al (×3); I to 2 Al; Al to 4 Al and 1 Ti; Cl to 1 Al (×3)"}}, "at_the_top": {"bonds_to_the_slab_Å": {"I2–Al(s)": [2.83], "I4–Al(s)": [2.84], "I5–Al(s)": [2.77], "Al6–Ti(s)": [2.69], "Al6–Al(s)": [2.74, 2.87, 2.87, 3.1], "Cl7–Al(s)": [2.59], "Cl8–Al(s)": [2.38], "Cl9–Al(s)": [2.53]}, "own_bonds_Å": {"Ti1–I2": 2.72, "Ti1–I3": 2.6, "Ti1–I4": 2.67, "Ti1–I5": 2.74, "Al6–Cl7": 2.25, "Al6–Cl8": 2.37, "Al6–Cl9": 2.29}, "bader_charge_e": -2.17, "bader_charges_e": {"Ti1": 1.4, "I2": -0.61, "I3": -0.43, "I4": -0.56, "I5": -0.63, "Al6": 1.23, "Cl7": -0.85, "Cl8": -0.86, "Cl9": -0.85}, "work_function_eV": {"clean": 4.29, "with_it": 4.99}, "d_band_centre_of_the_bonded_atoms_when_clean_eV": 1.13, "moment_of_the_cell_μB": 0.79, "largest_move_of_a_slab_atom_Å": 0.18, "wavenumbers_cm-1": "25i 13 15 18 22 37 48 50 52 64 73 76 87 95 107 111 121 134 155 163 203 219 233 241 286 336 395", "structure_Å": "Ti1 0.00 0.00 3.02; I2 -1.52 2.25 2.80; I3 0.23 0.29 5.60; I4 -1.82 -1.94 2.92; I5 2.53 -1.03 2.84; Al6 -3.91 -5.81 1.44; Cl7 -2.11 -6.48 2.61; Cl8 -5.47 -7.32 2.41; Cl9 -4.98 -4.08 2.50; Al(s) -1.74 1.43 0.10; Al(s) -1.73 -1.40 0.14; Al(s) 2.31 -1.38 0.11; Ti(s) -3.82 -5.61 -1.24; Al(s) -5.84 -4.15 0.12; Al(s) -1.72 -4.21 -0.06; Al(s) -1.66 -7.00 0.11; Al(s) -5.96 -7.04 0.09"}}, "notes": ["TiI4* is taken as it lands from the gas, with no full bond from its Ti to the slab. A form with one may be much lower, and may be the one in which it lands on another face."], "doubts": ["Some of these results are doubtful; see the notes after them."], "notes_on_the_results": {"doubts": ["TiI4* has a moment, but r²SCAN+rVV10 would make the whole slab a magnet. So that method ran without spin, and its energy includes rev-vdW-DF2's change with spin, of -0.06 eV.", "TiI4* has a moment in RPBE that differs from rev-vdW-DF2's by over 2 μB, so that energy may include the slab's own magnetism.", "The top has a moment, but r²SCAN+rVV10 would make the whole slab a magnet. So that method ran without spin, and its energy includes rev-vdW-DF2's change with spin, of -0.08 eV.", "The top has a moment in RPBE that differs from rev-vdW-DF2's by over 2 μB, so that energy may include the slab's own magnetism."]}, "run_times": ["a search for a fragment's poses with the learned potential PET-MAD (89 atoms): 401 s on 16 vCPUs (AMD EPYC).", "a search for a step's saddles with the learned potential PET-MAD, 2 runs (93 atoms): 1,524 to 3,673 s each on 16 vCPUs (AMD EPYC).", "rev-vdW-DF2 search for a saddle and its ends in our DFT code, with the learned potential PET-MAD choosing the steps, 2 runs (93 atoms): 1,710 to 1,899 s each on 16 vCPUs (AMD EPYC).", "rev-vdW-DF2 relaxation of a slab in our DFT code (84 atoms): 24 s on 16 vCPUs (AMD EPYC).", "rev-vdW-DF2 single point on a slab in our DFT code, with a search for lower electronic states, 4 runs (84 to 93 atoms): 22 to 315 s each on 16 vCPUs (AMD EPYC).", "r²SCAN+rVV10 single point on a slab in our DFT code, with a search for lower electronic states, 2 runs (84 to 93 atoms): 122 to 172 s each on 16 vCPUs (AMD EPYC).", "optB88-vdW single point on a slab in our DFT code, with a search for lower electronic states, 2 runs (84 to 93 atoms): 37 to 980 s each on 16 vCPUs (AMD EPYC, Intel Xeon).", "RPBE single point on a slab in our DFT code, with a search for lower electronic states, 2 runs (84 to 93 atoms): 27 to 1,036 s each on 16 vCPUs (AMD EPYC, Intel Xeon).", "searches for saddles and their ends with a learned potential, and not DFT (93 atoms): 21 s on one shared H100.", "rev-vdW-DF2 force constants of an adsorbate by finite differences in our DFT code, 2 runs (93 atoms): 892 to 937 s each on 16 vCPUs (AMD EPYC, Intel Xeon)."]}